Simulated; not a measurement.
{"material": "amorphous Ge₄₁Sb₂₅Se₃₄", "family": "selector and phase-change alloys", "design": {"base": "Ge", "second": "Se", "second_percent": 34, "third": "Sb", "third_percent": 25, "fourth": null, "fourth_percent": 0}, "nominal_atomic_percent": {"Ge": 41.0, "Sb": 25.0, "Se": 34.0}, "method": "A learned potential (a NEP) cooled 6 melts of about 100 atoms (starting temperature 1200 K) at 0.7 K/ps, under 0.3 GPa, and another, PET-MAD, annealed them. r²SCAN+rVV10 then relaxed each glass's atoms and volume at 0 K. The melts were cooled under a load, which was chosen to bring six trial glasses near their measured densities. So fast a quench leaves more disorder than a real glass has, and the composition may really crystallise or unmix. The cells were relaxed in r²SCAN+rVV10 at one k-point, without spin, first by VASP and then more tightly by our DFT code, which moved a cell's atoms by up to 0.41 Å. The density, the neighbours, the spectrum and HSE06's levels are our DFT code's, of the cells as it left them. The moduli, the formation energy and any dielectric constant are VASP's, of the cells as VASP had left them. A cell counts as relaxed if no force is over 0.15 eV/Å. A learned potential proposes how the ions follow a strain or a field, and directions in which it slides are pinned. That can leave one cell's modulus a fifth too high. The moduli are Voigt's averages, an upper bound. Neighbours are counted within 0.4 Å of the sum of their covalent radii but not across four-membered rings, and their means are over the atoms. The mean bond length averages each kind of bond's median. The formation energy is from the elements' crystals and molecules, whose runs had their own cutoff and k-meshes, with no correction. The electrons' responses are plain r²SCAN's. The spectrum is our DFT code's, of independent electrons on a 2×2×2 mesh, with the empty bands raised by HSE06's shift. Tauc's line is fitted where α is 100,000 to 400,000 per cm. The index is at 1550 nm, from that spectrum alone. The index leaves out the defects' absorption, below the Tauc gap or under 0.25 eV in r²SCAN. A nearly gapless cell's index can be a fifth from the others'. In plain r²SCAN the mean gap of the cells is 0.47 eV at Γ, but 0.23 eV on the spectrum's mesh, so a gap at Γ can overstate a cell's band gap.", "check_against_measurements": {"summary": "Against measurements on chalcogenide films and glasses, this method's mean error, and its root-mean-square error in a change, were: density 3% low and 4% (32 cases, and 1 with no value); Young's modulus 14% low and 20% (32 cases); index 7% high and 11% (18 cases); dielectric constant κ 4% high and 24% (8 cases, and 2 with no value); Tauc gap 22% low and 29% (27 cases). Over amorphous materials of all sorts, they were 1% high and 2% for 50 bond lengths, and 1% high and 13% for 53 coordination numbers. Between like materials the Tauc gap did no better than predicting no change. There were too few cases to judge dielectric constant κ. No formation energy or thermal conductivity was compared. The check didn't have our DFT code's relaxation, spectra and levels, so the errors with those are untested.", "properties": {"density": {"bar": "met", "least_change_taken_as_resolved": "10%"}, "Young's modulus": {"bar": "missed, with an error in a change of 20%, against a bar of 13% and 44% for predicting no change", "least_change_taken_as_resolved": "22%"}, "refractive index": {"bar": "missed, with an error in a change of 11%, against a bar of 3.5% and 22% for predicting no change", "least_change_taken_as_resolved": "13%"}, "mean bond length": {"bar": "missed, with an error in a change of 2.7% among films, against a bar of 2% and 22% for predicting no change", "least_change_taken_as_resolved": "4%"}, "mean coordination number": {"bar": "missed, with an error in a change of 13% (15% among films), against a bar of 10% and 69% for predicting no change", "least_change_taken_as_resolved": "17%"}}, "failed": {"Tauc gap, between like materials": "an error in a change of 29%, against a bar of 9% and 24% for predicting no change"}}, "density_g_per_cm3": {"mean": 5.265, "standard_error": 0.026, "cells": 6}, "youngs_modulus_gpa": null, "refractive_index": {"mean": 4.417, "standard_error": 0.104, "cells": 6}, "tauc_gap_ev": {"mean": 0.58, "standard_error": 0.077, "cells": 6}, "mean_coordination": {"mean": 3.123, "standard_error": 0.011, "cells": 6}, "mean_bond_length_angstrom": {"mean": 2.573, "standard_error": 0.004, "cells": 6}, "formation_energy_ev_per_atom": {"mean": -0.023, "standard_error": 0.002, "cells": 6}, "reuss_lower_bound_on_youngs_modulus_gpa": null, "neighbours": {"Ge": {"Ge": {"number": 1.48, "median_distance_angstrom": 2.502}, "Sb": {"number": 0.837, "median_distance_angstrom": 2.7}, "Se": {"number": 1.492, "median_distance_angstrom": 2.434}}, "Sb": {"Ge": {"number": 1.373, "median_distance_angstrom": 2.7}, "Sb": {"number": 1.2, "median_distance_angstrom": 2.908}, "Se": {"number": 0.613, "median_distance_angstrom": 2.651}}, "Se": {"Ge": {"number": 1.799, "median_distance_angstrom": 2.434}, "Sb": {"number": 0.451, "median_distance_angstrom": 2.651}}}, "spectrum": {"note": "Near and below the gap it includes the defect states that so fast a quench leaves. There one cell's transition can dominate, and so coarse a mesh can exaggerate it. Points that those lowest transitions dominate are left out.", "photon_energy_ev": [0.1, 1.1, 1.6, 2.1, 2.6, 3.1, 3.6], "epsilon_2": [0.0, 6.974, 10.651, 13.637, 14.975, 15.212, 15.05]}, "each_cells_hse06_gap_between_levels_at_gamma_ev": [0.643, 1.021, 0.564, 0.644, 0.613, 0.572], "hse06_shift_of_the_spectrum_ev": 0.274, "each_cells_refractive_index": [4.384, 4.112, 4.742, 4.428, 4.698, 4.174], "notes_on_the_results": {"why_null": "Values of youngs_modulus_gpa and reuss_lower_bound_on_youngs_modulus_gpa that aren't known to be sound are left out.", "remarks": ["Cell 2 gave no response to a field. As VASP had left it, its electrons didn't converge along every axis, and its response is left out.", "Cell 3 gave no response to a field. As VASP had left it, its gap in r²SCAN is under 0.25 eV, which is too narrow for a finite field.", "Cell 4 gave no response to a field. As VASP had left it, its gap in r²SCAN is under 0.25 eV on the spectrum's finer mesh, which is too narrow for a finite field, and its response is left out.", "HSE06's highest filled and lowest empty levels at Γ may be a defect's.", "HSE06's shift is how much further apart it puts the six levels on each side of the gap, on average, than r²SCAN does.", "Tauc's line is fitted to the cells' mean r²SCAN spectrum of independent electrons, raised by HSE06's shift, where α is 100,000 to 400,000 cm⁻¹.", "The cells that have a spectrum have a mean density of 5.265 g/cm³.", "These cells' mean spectrum absorbs at the index's wavelength (α is about 50,000 cm⁻¹), so that figure is the real part."]}, "run_times": ["melt and quench on a learned NEP in LAMMPS, and an anneal on PET-MAD-S 1.6, 6 runs (97 to 103 atoms): 1,240 to 1,433 s each on 4 vCPUs (AMD EPYC).", "r²SCAN+rVV10 relaxation in our DFT code, 6 runs (97 to 103 atoms): 81 to 203 s each on 8 vCPUs (AMD EPYC, Intel Xeon).", "r²SCAN optical spectrum and HSE06 levels in our DFT code, 6 runs (97 to 103 atoms): 116 to 152 s each on 16 vCPUs (AMD EPYC)."]}